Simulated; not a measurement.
{"formula": "Nb3AlC2", "space_group": "P6_3/mmc", "property": "phonon-limited electrical resistivity", "method": {"name": "Harmonic phonons and their coupling to the electrons by linear response in r²SCAN, without spin–orbit coupling, and then the Boltzmann equation, whose result our own script scales to the converged plasma energy", "program": "dft", "known_error": "In our tests it gave 0.35 to 1.6 times the measured resistivities of 37 compounds, and typically 0.85 times."}, "notes": ["The mesh of phonons stands for a supercell 12 Å wide. The electrons' smearing of 0.4 eV, with which the phonons were calculated, can hide a weak charge-density wave. For the sums over the Fermi surface, the phonons and their coupling were interpolated onto a much denser mesh.", "The resistivity that is given without an axis is the inverse of the conductivity's mean over directions, the mean free path is a mean too, and the plasma energy a root mean square.", "In our tests on 20 superconductors, λ in r²SCAN was typically 1.5 times the value inferred from experiment."], "caution": "Some of these results are doubtful; see the notes after them.", "structure": {"cell": {"a": 3.113, "c": 19.222}, "sites": [["Nb", "2a", 0, 0, 0], ["Nb", "4f", "1/3", "2/3", 0.1335], ["Al", "2b", 0, 0, 0.25], ["C", "4f", "1/3", "2/3", 0.5688]], "relaxed_in": "r²SCAN", "starting_structure": "a calculated one from the Materials Project"}, "values": {"resistivity_300K_microohm_cm": 58, "resistivity_by_axis_300K_microohm_cm": {"a": 50, "c": 84}, "resistivity_rise_300K_percent_per_K": 0.46, "resistivity_77K_microohm_cm": 5.2, "resistivity_of_8nm_wire_along_best_of_three_axes_300K_microohm_cm": 81, "current_weighted_mean_free_path_300K_nm": 6.3, "drude_lifetime_300K_fs": 15, "electronic_thermal_conductivity_by_wiedemann_franz_300K_W_per_m_K": 13, "plasma_energy_eV": 2.4, "plasma_energy_by_axis_eV": {"a": 2.6, "c": 1.9}, "root_mean_square_fermi_speed_1e6_m_per_s": 0.33, "states_of_both_spins_at_fermi_level_per_eV_per_atom": 0.26, "electron_phonon_coupling_lambda": 0.4, "transport_electron_phonon_coupling": 0.38, "phonon_energy_below_which_half_of_the_transport_coupling_lies_meV": 27, "phonon_energy_below_which_half_of_the_resistivity_at_77K_lies_meV": 20}, "ground_state": {"method": "r²SCAN", "program": "dft", "energy_above_hull_meV_per_atom": 0, "magnetic_order": "none"}, "notes_on_the_results": {"notes": ["The density of states is averaged over much less than 0.1 eV, and a mean over that range differs from it.", "In μΩ cm, the resistivity is 1207 times the transport coupling, λ_tr, over the square of the plasma energy in eV, times 0.80 for how fully 300 K excites the phonons, and times 0.89 for the rest: the current favours the states that scatter least, and the bands change within kT of the Fermi level. The rise with temperature and the value at 77 K are by Ziman's formula, which at 77 K lay 10 to 80% above the full Boltzmann equation in our tests.", "The wire is a square one along a, the best of three directions at right angles, whose walls scatter every electron diffusely. Wires in other directions may differ: in our two tests on cubic metals, they gave up to 7% more in NiAl, and about twice as much in ReO₃.", "The mean free path isn't scaled to the converged plasma energy, and its convergence with the mesh for the Fermi surface wasn't checked. With an eighth of the points on the mesh for the Fermi surface, the resistivity comes out 1% lower, and the wire's differs by 1%. The full mesh's density of states is within 3% of the converged one. The phonons' own mesh wasn't refined. At q = (0, 0, 0.5) and q = (0.5, 0, 0.5) in the reciprocal axes of the cell that is given, where a distortion would double the primitive cell, the phonons are merely interpolated, so an instability there could be missed."]}, "run_times": {"this_property": ["r²SCAN single point, 2 runs (12 atoms): 5 s (128 k-points) and 14 s (768 k-points) on 4 vCPUs.", "r²SCAN relaxation, 2 runs (12 atoms, 5 steps): 16 s (288 k-points) and 30 s (768 k-points) on 4 vCPUs (Intel Xeon 6975P-C).", "r²SCAN DFPT electron–phonon coupling with its ground state, Boltzmann resistivity and Eliashberg equations (12 atoms, 432 k-points, 16-point q-mesh, 8,192-point fine k- and q-mesh): 19 min on 60 vCPUs (Intel Xeon).", "Together these used 19 vCPU-hours."]}}